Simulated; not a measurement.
{"formula": "ThCu2", "space_group": "P6/mmm", "property": "shifts of the vibrations at Γ with pressure", "method": {"name": "harmonic modes at Γ, from force constants by perturbation theory in r²SCAN, in cells with 2% less and more volume, with the shape and atoms relaxed", "program": "The DFT code, with our own scripts for the modes and their slopes", "known_error": "In our only test on a metal, Sb, the slope was nearly twice the measured one, while in 14 insulators without moments, half of 62 measured slopes, all under 10 cm⁻¹ per GPa, were met within 0.4."}, "notes": ["A Grüneisen parameter is −d ln ν/d ln V, and a slope is that times the frequency over the bulk modulus, both at zero pressure and 0 K.", "In our tests, two codes' Grüneisen parameters differed by up to 0.15 for lines above 170 cm⁻¹, and mostly by up to 0.4 for those from 90 to 150, and none under 90 was compared. For a line near 90 cm⁻¹ that pressure softens fast, they were −5.9 and −4.4.", "In our tests on 20 non-magnetic metals in r²SCAN, 1.5 times the k-points along each axis changed the highest line's Grüneisen parameter by 3% or less in 18, and by 10 and 14% in the other two.", "The k-points can move a metal's low modes far: in our tests a denser mesh raised one by half in one metal, and made a large imaginary one real in another.", "The vibrations are calculated without spin–orbit coupling, which can shift them with such heavy atoms."], "caution": "Some of these results are doubtful; see the notes after them.", "structure": {"cell": {"a": 4.357, "c": 3.502}, "sites": [["Th", "1a", 0, 0, 0], ["Cu", "2d", "1/3", "2/3", 0.5]], "relaxed_in": "r²SCAN", "starting_structure": "a measured one from the Crystallography Open Database"}, "values": {"highest_mode_slope_cm-1_per_GPa": 3.5, "highest_mode_gruneisen_parameter": 1.81, "least_gruneisen_parameter_of_modes_from_50_cm-1": 1.0, "modes": [{"frequency_cm-1": 118, "symmetry": "E1u", "allowed_in": "infrared", "gruneisen_parameter": 2.5, "slope_cm-1_per_GPa": 3.0, "kinetic_energy_and_motion": "Cu 65%, Th 35%"}, {"frequency_cm-1": 129, "symmetry": "A2u", "allowed_in": "infrared", "gruneisen_parameter": 2.0, "slope_cm-1_per_GPa": 2.6, "kinetic_energy_and_motion": "Cu 65%, Th 35%"}, {"frequency_cm-1": 136, "symmetry": "B1g", "allowed_in": "neither Raman nor infrared", "gruneisen_parameter": 1.0, "slope_cm-1_per_GPa": 1.4, "kinetic_energy_and_motion": "Cu 100%"}, {"frequency_cm-1": 193, "symmetry": "E2g", "allowed_in": "Raman", "gruneisen_parameter": 1.81, "slope_cm-1_per_GPa": 3.5, "kinetic_energy_and_motion": "Cu 100%"}], "bulk_modulus_GPa": 98, "percent_change_of_axes_for_1_percent_of_volume": {"a": 0.2, "c": 0.59}}, "ground_state": {"method": "r²SCAN", "program": "dft", "energy_above_hull_meV_per_atom": 0, "magnetic_order": "none"}, "notes_on_the_results": {"notes": ["If it's really a metal, free electrons largely hide the infrared lines.", "A separate calculation of its harmonic spectrum, by frozen waves, found no imaginary mode at its own wavevectors.", "The remaining notes are on the crystal's structure and ground state.", "Learned potentials relaxed some other structures of this formula and put them higher, and DFT didn't calculate them, so one may still be lower."]}, "run_times": {"this_property": ["r²SCAN relaxation in a fixed cell, 5 runs (3 atoms, 4,275 k-points, 1 step): 3 to 9 s each on 16 vCPUs, summing to 28 s.", "r²SCAN relaxation in a fixed cell, 2 runs (3 atoms, 4,275 k-points, 1 step): 14 s each on 4 vCPUs (Intel Xeon).", "r²SCAN DFPT Γ-point phonons with their ground state, 3 runs (3 atoms, 4,275 k-points): 92 s to 3.0 min each on 16 vCPUs, summing to 7.1 min.", "Together these used 2.1 vCPU-hours."]}}